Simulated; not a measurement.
{"formula": "V4SiTe8", "space_group": "F-43m", "property": "magnetic moments under pressure", "method": {"name": "r²SCAN+rVV10, from cells of slightly less and more volume with the shape and atoms relaxed, at 0 K", "program": "dft", "known_error": "In our tests of r²SCAN on three strongly magnetic metals, the net moment's fall with pressure was within 12% of the measured one in two of them, but three times too small in YFe₂, and in 29 crystals whose d ln m/d ln V was 1 or more, another meta-GGA found no magnetic order in half, and typically differed by a factor of two in the rest."}, "notes": ["The values leave out spin–orbit coupling.", "The remaining notes are on the crystal's structure and ground state.", "r²SCAN+rVV10 can give a metal moments that are too large, or that the real one lacks, and can choose the wrong order."], "caution": "Some of these results are doubtful; see the notes after them.", "structure": {"cell": {"a": 11.057}, "sites": [["V", "16e", 0.3916, 0.3916, 0.3916], ["Si", "4a", 0, 0, 0], ["Te", "16e", 0.1356, 0.1356, 0.1356], ["Te", "16e", 0.6307, 0.6307, 0.6307]], "relaxed_in": "r²SCAN+rVV10", "starting_structure": "a calculated one, made by putting other elements into a structure from the Materials Project or the Crystallography Open Database and relaxing it with the learned potential PET-OMat"}, "values": {"log_moment_slope_with_log_volume": 0.45, "hydrostatic_bulk_modulus_GPa": 51.0}, "ground_state": {"method": "r²SCAN+rVV10", "program": "dft", "energy_above_hull_meV_per_atom": 71, "magnetic_order": "ferromagnetic"}, "notes_on_the_results": {"notes": ["With 2% less and more volume (steps of 0.02 in ln V), and the shape and atoms relaxed, in the same magnetic order, the pressure changes by +1.07 and −0.97 GPa, which is a bulk modulus of 51.0 GPa.", "The integral of the spin density's size, which is 0.86 μB per atom, changes by −0.92% when squeezed and by +0.88% when stretched, so d ln m/d ln V is 0.45. The net moment changes by −0.001 and +0.001 μB per formula unit.", "Its elastic constants didn't settle whether the structure is mechanically stable, and these results are for it with its symmetry kept."]}, "run_times": {"this_property": ["r²SCAN+rVV10 relaxation in a fixed cell, 3 runs (13 atoms, 7×7×7 k-mesh, spin-polarised): from 27 s (3 steps) to 33 s (4 steps) on 16 vCPUs (AMD EPYC), summing to 90 s."]}}